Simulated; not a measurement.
{"formula": "Ca(H2PO4)2·H2O", "space_group": "P-1", "property": "effective masses", "method": {"name": "r²SCAN+rVV10 without spin–orbit coupling or phonons, as the bare bands' conductivity masses, averaged over each edge's carriers at 300 K", "program": "The DFT code and BoltzTraP2 26.3.1", "known_error": "We have no test on bands as narrow as its holes', whose masses depend strongly on the functional, and whose real carriers often hop as small polarons, while in our tests the electrons' masses of 12 semiconductors were 8% off HSE06's."}, "notes": ["A carrier's mass is the harmonic mean over directions.", "The distance to the next band is the least at one k-point, among the states within 0.1 eV of the edge.", "Coordinates of k are in the reciprocal axes of the conventional cell.", "The remaining notes are on the crystal's structure and ground state.", "The gap in r²SCAN+rVV10 is typically 20 to 30% too narrow, by our tests."], "values": {"electron_mass_mₑ": 0.59, "electron_masses_by_direction_mₑ": {"at 5° from a": 0.54, "at 8° from the normal to the ac plane": 0.56, "at 4° from the normal to the ab plane": 0.69}, "electron_mass_within_layers_mₑ": 0.55, "electron_density_of_states_mass_mₑ": 0.58, "effective_density_of_conduction_states_at_300_K_per_cm3": 1.1e+19, "conduction_bottom_at": "Γ", "distance_to_the_next_conduction_band_eV": 1.3, "hole_mass_mₑ": 9.0, "hole_masses_by_direction_mₑ": {"at 12° from the normal to the bc plane": 4.6, "at 28° from [01−1]": 15, "at 13° from [011]": 22}, "hole_mass_within_layers_mₑ": 7.1, "hole_density_of_states_mass_mₑ": 10, "effective_density_of_valence_states_at_300_K_per_cm3": 7.9e+20, "valence_top_at": "zone-boundary point k = (0, 0.5, 0)", "distance_to_the_next_valence_band_eV": 0.0}, "structure": {"cell": {"a": 5.582, "b": 6.139, "c": 11.851, "alpha": 93.12, "beta": 96.38, "gamma": 114.05}, "sites": [["Ca", "2i", 0.0388, 0.2746, 0.1035], ["H", "2i", 0.0462, 0.2147, 0.4922], ["H", "2i", 0.0494, 0.639, 0.3079], ["H", "2i", 0.1611, 0.618, 0.6948], ["H", "2i", 0.3105, 0.4338, 0.7927], ["H", "2i", 0.3416, 0.7928, 0.522], ["H", "2i", 0.4363, 0.0452, 0.1954], ["P", "2i", 0.2708, 0.1136, 0.3738], ["P", "2i", 0.4692, 0.2226, 0.902], ["O", "2i", 0.0698, 0.5015, 0.7458], ["O", "2i", 0.1504, 0.2763, 0.4288], ["O", "2i", 0.1735, 0.8716, 0.4216], ["O", "2i", 0.2143, 0.0984, 0.2456], ["O", "2i", 0.2384, 0.1593, 0.9671], ["O", "2i", 0.253, 0.6718, 0.0348], ["O", "2i", 0.4061, 0.9779, 0.8281], ["O", "2i", 0.4178, 0.7538, 0.594], ["O", "2i", 0.4787, 0.4153, 0.817]], "relaxed_in": "r²SCAN+rVV10", "starting_structure": "a measured one from the Crystallography Open Database"}, "ground_state": {"method": "r²SCAN+rVV10", "program": "dft", "energy_above_hull_meV_per_atom": 0, "magnetic_order": "none"}, "run_times": {"this_property": ["r²SCAN+rVV10 single point with band energies, 6 runs (36 atoms, 30 k-points): from 7 s (bands at 1 k-point) to 39 s (bands at 303 k-points) on 16 vCPUs (AMD EPYC), summing to 2.5 min.", "BoltzTraP2, band interpolation and Boltzmann transport (36 atoms, 9 bands, 603 irreducible k-points): 14 s on 4 vCPUs (AMD EPYC).", "Together these used 42 vCPU-minutes."]}}